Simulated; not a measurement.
{"formula": "Fe3Ir8", "space_group": "C2/m", "property": "magnetocrystalline anisotropy and orbital moments", "method": {"name": "r²SCAN with spin–orbit coupling, in the projected form, by second variation, summed by tetrahedra, without the spins' canting", "program": "dft", "known_error": "On 20 ferromagnetic metals in our tests, given their measured structures and orders, it had the measured easy direction for 16 and the anisotropy constant within a factor of two for 10, but another order can reverse its sign. r²SCAN has no unique form for spins that can tilt. On 60 random magnets with small cells, in the DFT code but with smearing, older PAW data and coarser k-meshes, the spin–orbit part in its multicollinear form, which we trust less, differed from the projected form's by a median of 21%, and had the other sign for 6."}, "notes": ["In the calculated order, spins are parallel out to 2.69 Å, and opposed in all of the Fe1–Fe2 pairs at 3.80 Å and in none of the Fe1–Fe1 pairs at 4.65 Å. An element's sites are numbered as they come in the structure. The real crystal's pattern can be another.", "The anisotropy field is 2K/M, the magnetic hardness is √(K/μ₀M²), and the bound on the energy product is for a coercivity as large as that field.", "With so heavy an element, second variation can be a third off a self-consistent result.", "The anisotropy is for 0 K, and includes the dipolar energy. We haven't tested the orbital moments against measurements.", "The remaining notes are on the crystal's structure and ground state.", "r²SCAN puts the magnetic metals Cr, Fe and Co too low in energy beside many of their compounds, so one that has been made can seem unstable, most of all where that element is among its competing phases.", "r²SCAN can give a metal moments that are too large, or that the real one lacks, and can choose the wrong order."], "values": {"anisotropy_constant_MJ_per_m3": 2.9, "anisotropy_energy_meV_per_magnetic_atom": 0.91, "easy_axis": "[0.64 0 1]", "hard_axis": "[1 0 −0.30]", "direction_is_clear_of_the_k_point_error": true, "anisotropy_field_T": 30, "magnetic_hardness_parameter": 7.74, "bound_on_the_energy_product_kJ_per_m3": 12, "spin_magnetisation_T": 0.25, "orbital_moments_μB": {"spins along [0.64 0 1]": {"Fe1": 0.098, "Fe2": 0.09, "Ir1": -0.022, "Ir2": 0.031, "Ir3": -0.044, "Ir4": 0.01}, "spins along b": {"Fe1": 0.086, "Fe2": 0.083, "Ir1": -0.013, "Ir2": 0.022, "Ir3": -0.02, "Ir4": 0.006}}}, "structure": {"cell": {"a": 8.487, "b": 3.79, "c": 9.718, "beta": 105.17}, "sites": [["Fe", "2a", 0, 0, 0], ["Fe", "4i", 0.0889, 0, 0.637], ["Ir", "4i", 0.1824, 0, 0.2736], ["Ir", "4i", 0.2735, 0, 0.909], ["Ir", "4i", 0.3629, 0, 0.5448], ["Ir", "4i", 0.4544, 0, 0.1819]], "relaxed_in": "r²SCAN", "starting_structure": "a calculated one from the Alexandria database"}, "ground_state": {"method": "r²SCAN", "program": "dft", "energy_above_hull_meV_per_atom": 27, "magnetic_order": "ferrimagnetic"}, "notes_on_the_results": {"notes": ["Spin–orbit coupling is added to the collinear state by second variation. In r²SCAN the spin moments within atomic spheres are Fe1 −3.17, Fe2 3.14, Ir3 0.04 μB.", "The easiest direction is [0.64 0 1]. Spins along b cost 0.91 meV per magnetic atom more, and along [1 0 −0.30], the hardest, 3.14. The barrier between the first two is K = 2.90 MJ/m³, to within about 0.17 from the k-points and how they are summed.", "In meV per magnetic atom, the energy along b less that along [0.64 0 1] is made of +0.91 from spin–orbit coupling in second variation with smearing, +0.04 from removing the smearing and −0.03 from the dipolar fields between the atoms (without a sample's shape). Half the change in each element's spin–orbit energy is Fe +0.37, Ir +0.24. That splits what two elements cause together equally between them, and would add up to the first part if second order were exact.", "Orbital moments are means over a site's atoms, projected on orthogonalised (Löwdin) atomic orbitals, in second variation, and positive where parallel to the atom's spin.", "The dipolar part is summed over the spin density of the run without spin–orbit coupling. It leaves out each atom's field on itself, taking an atom to be all the points that lie nearest to it.", "In its projected form, r²SCAN sees the spin density only along the direction that is being tested, so a tilt of the spins away from that direction has no exchange field. Symmetry lets the spins cant when they lie along some of these directions. The projected form leaves out the energy of that canting, which can exceed the whole anisotropy, and reverse its sign.", "The finest k-mesh has 2,304 points. The directions' energies are summed on it by tetrahedra, which have no smearing but converge more slowly with the k-mesh. The density, the spin and orbital moments and the elements' shares have a Gaussian smearing of 0.1 eV. The PAW data and the cutoff, of 627 eV, are the defaults of the DFT code."]}, "run_times": {"this_property": ["r²SCAN single point (11 atoms, 288 k-points, spin-polarised): 38 s on 8 vCPUs (Intel Xeon).", "NumPy and SciPy, dipolar sum over the spin density: 5 s on 8 vCPUs (Intel Xeon).", "r²SCAN single point with force-theorem magnetic anisotropy, continued from the converged state (11 atoms, 288 k-points, 2,304-point k-mesh for the non-self-consistent bands, spin-polarised): 6.9 min on 8 vCPUs (Intel Xeon).", "Together these used 61 vCPU-minutes."]}}